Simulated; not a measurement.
{"formula": "Ba2RuO2Se2", "space_group": "C2/m", "property": "electronic permittivity and Born charges", "method": {"name": "HSE06 perturbation theory, with the ions held, on the structure from r²SCAN, in its magnetic order and averaged over that order's domains", "program": "dft", "known_error": "In our tests of HSE06 on 15 magnetic insulators, beside four in which it gave no value or didn't finish, the electronic permittivity was typically 6% from the measured one, and no crystal's mean error was much over 10%, except in two compounds of Eu, whose values were 20 and 51% too high, but no tested crystal had a moment on a 4d or 5d metal."}, "notes": ["The indices and the reflectance, at normal incidence, hold well below the gap and above the vibrations, and the polarisability is by Clausius and Mossotti's relation. A single permittivity is a mean over directions, and the single index and the reflectance follow from the mean electronic permittivity. The principal indices are listed lowest first, and the birefringence is their spread.", "Tensors have x along a and y in the plane of a and b, and a Born tensor is that of the atom at its site's listed position, with a row for each direction of the field.", "The structure's stability wasn't tested in HSE06.", "The remaining notes are on the crystal's structure and ground state.", "r²SCAN can choose the wrong magnetic order, or give one to a crystal that really has none."], "caution": "Some of these results are doubtful; see the notes after them.", "values": {"electronic_permittivity": 6.97, "refractive_index": 2.64, "principal_refractive_indices": [2.336, 2.482, 3.049], "birefringence": 0.713, "reflectance_below_the_gap": 0.203, "electronic_polarisability_Å3_per_formula_unit": 24.7, "electronic_permittivity_tensor": [[5.61, 0, -0.29], [0, 9.3, 0], [-0.29, 0, 6.01]], "born_charges_e": [{"site": "Ba", "mean": 3.01, "tensor": [[3.3, 0, 0.05], [0, 2.9, 0], [0.09, 0, 2.82]]}, {"site": "Ru", "mean": 4.02, "tensor": [[4.56, 0, 0.72], [0, 5.55, 0], [0.77, 0, 1.96]]}, {"site": "O", "mean": -2.74, "tensor": [[-4.26, 0, -0.69], [0, -2.19, 0], [-0.77, 0, -1.78]]}, {"site": "Se", "mean": -2.27, "tensor": [[-1.31, 0, 0.28], [0, -3.48, 0], [0.29, 0, -2.02]]}]}, "structure": {"cell": {"a": 12.358, "b": 4.033, "c": 7.229, "beta": 120.27}, "sites": [["Ba", "4i", 0.19, 0, 0.727], ["Ru", "2a", 0, 0, 0], ["O", "4i", 0.1737, 0, 0.0769], ["Se", "4i", 0.46, 0, 0.7372]], "relaxed_in": "r²SCAN", "starting_structure": "a calculated one from the Alexandria database"}, "ground_state": {"method": "r²SCAN", "program": "dft", "energy_above_hull_meV_per_atom": 57, "magnetic_order": "antiferromagnetic"}, "notes_on_the_results": {"notes": ["Where the gap without exact exchange is narrow or closed, as it is here, HSE06's electronic permittivity can be far off.", "The remaining notes are on the crystal's structure and ground state.", "Without a U, the gap in r²SCAN of a compound with moments on an open d shell can be several times too narrow.", "The ground state leaves out spin–orbit coupling, which is strong on Ru, and can change or remove the moments, and with them the order and any gap."]}, "run_times": {"this_property": ["HSE06 single point (14 atoms, 36 k-points, spin-polarised): 43 s on 16 vCPUs (Intel Xeon).", "HSE06 DFPT permittivity and Born charges with their ground state (14 atoms, 36 k-points, further k-points of its own for the field's response, spin-polarised): 45 min on 32 vCPUs (Intel Xeon).", "Together these used 24 vCPU-hours."]}}